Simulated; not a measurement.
{"material": "GaN with Fe on 25% of the cation sites, stress-free", "wanted": "its permittivity, stiffness and piezoelectric constants", "series": ["GaN with 12 X on cation sites, in a cell of 48 formula units, stress-free: the element X changes", "GaN with n Fe on cation sites, in a cell of 48 formula units, stress-free: the number n changes"], "method": "Plane-wave PAW DFT in our DFT code, at 0 K, in a neutral periodic cell of 48 formula units, Ga36Fe12N48, with a smooth cutoff centred at 570 eV (510 in HSE06). Structures were searched with the learned potential PET-MAD, and relaxed on the forces of r²SCAN+rVV10. The cations are in one fixed quasi-random arrangement. The cell's a and c are relaxed, and it keeps its hexagonal shape. The moments of Fe start high and parallel, and there is no Hubbard U. Values in r²SCAN, PBEsol, LDA and HSE06 are each relaxed again in that functional, on its own lattice. Gaps are between the last filled and the first empty level on four k-points that include Γ, after a search for lower electronic states. Optical permittivities and Born charges are by perturbation theory, on k-points that our DFT code refines. The ions' harmonic response, the stiffness and the Berry phases are by finite differences on a shifted 2×2×2 k-mesh, and in HSE06 on those four points.", "definitions": "Permittivities are relative and at fixed strain, stiffnesses are at fixed field, and piezoelectric constants are the proper ones. All are those of one domain, with no part from moving walls, hopping defects or a change of phase. Axis 3 is c, from a cation to the anion that it bonds along c, and the tensors are averaged about it. d33f = e33/C33 and e31f = e31 − e33·C13/C33 are a clamped film's, kt² = e33²/(e33² + ε₀·ε33·C33), and the sound speed is the longitudinal one at open circuit. The effective polar frequency is that at which one vibration with all the Born charges' strength would give the ions' part of the permittivity. The shifts are means along axis 3, for a field or a strain along it, and linearity is tested only there. Coordinations are Hoppe's effective ones.", "known_errors": ["Mean errors of r²SCAN+rVV10 against measurements at room temperature, with marks that were set beforehand: undoped wurtzites' stiffness, 5% on 15 values (mark 10%); undoped wurtzites' piezoelectric constants, 17% on 6 values (mark 20%); undoped wurtzites' static permittivity, 8% on 5 values (mark 15%); d33 in wurtzite alloys other than AlScN, 57% on 4 values (mark 30%), which misses; their gain in d33, 37% on 6 changes with doping (mark 50%); wurtzites' optical permittivity, 12% on 11 values (mark 10%) and 37% on 5 changes with doping (mark 50%), which misses.", "For GaN alone, the sizes were off by these amounts: static permittivity +0 to +1% (2 values); stiffness −2 to +5% (5 values); optical permittivity +1% (1 value).", "Most alloys' measured values are films' or resonators', and laboratories differ by up to about half, so that error may not all be the method's. Strained films, GaN's piezoelectric constants and hosts other than AlN, GaN and ZnO weren't checked against measurements.", "Against denser k-meshes, in three alloys, the semilocal permittivities, stiffnesses and e33 moved by 0.2% at most, and the shears' e by under 2%.", "In 8 polar cells VASP, along our DFT code's patterns of shifts, differed on average by 12.6% in the ions' part of ε33, 1.2% in e33 and 0.3% in C33.", "In 12 nitride alloys, the standard deviation between two or three quasi-random arrangements was 0 to 8% in e33, 1 to 12% in d33f and 0 to 5% in ε33."], "doubts": ["Some of these results are doubtful; see the notes after them."], "phases": {"wurtzite": {"static_permittivity_33": {"r²SCAN+rVV10": 12.34, "r²SCAN": 12.44, "HSE06": 11.61}, "static_permittivity_11": {"r²SCAN+rVV10": 10.96, "r²SCAN": 11.02, "HSE06": 10.3}, "optical_permittivity_33": {"r²SCAN+rVV10": 6.64, "r²SCAN": 6.63, "HSE06": 5.89}, "optical_permittivity_11": {"r²SCAN+rVV10": 6.39, "r²SCAN": 6.38, "HSE06": 5.71}, "e33_C_per_m2": {"r²SCAN+rVV10": 0.81, "r²SCAN": 0.75, "HSE06": 0.78}, "e31_C_per_m2": {"r²SCAN+rVV10": -0.42, "r²SCAN": -0.38, "HSE06": -0.39}, "e15_C_per_m2": {"r²SCAN+rVV10": -0.24, "r²SCAN": -0.21, "HSE06": -0.22}, "d33_pm_per_V": {"r²SCAN+rVV10": 3.4, "r²SCAN": 3.1, "HSE06": 3.2}, "d31_pm_per_V": {"r²SCAN+rVV10": -1.7, "r²SCAN": -1.6, "HSE06": -1.6}, "d15_pm_per_V": {"r²SCAN+rVV10": -2.9, "r²SCAN": -2.5, "HSE06": -2.5}, "d33f_pm_per_V": {"r²SCAN+rVV10": 2.27, "r²SCAN": 2.12, "HSE06": 2.21}, "e31f_C_per_m2": {"r²SCAN+rVV10": -0.68, "r²SCAN": -0.62, "HSE06": -0.63}, "thickness_coupling_kt2_percent": {"r²SCAN+rVV10": 1.6, "r²SCAN": 1.4, "HSE06": 1.7}, "C33_GPa": {"r²SCAN+rVV10": 355, "r²SCAN": 351, "HSE06": 356}, "C11_GPa": {"r²SCAN+rVV10": 329, "r²SCAN": 327, "HSE06": 336}, "C12_GPa": {"r²SCAN+rVV10": 142, "r²SCAN": 137, "HSE06": 138}, "C13_GPa": {"r²SCAN+rVV10": 115, "r²SCAN": 111, "HSE06": 112}, "C44_GPa": {"r²SCAN+rVV10": 83, "r²SCAN": 84, "HSE06": 88}, "sound_speed_along_c_km_per_s": {"r²SCAN+rVV10": 7.87, "r²SCAN": 7.85, "HSE06": 7.9}, "gap_eV": {"r²SCAN+rVV10": 0.43, "r²SCAN": 0.46, "PBEsol": 0.3, "LDA": 0.36, "HSE06": 1.84}, "lattice_constants_A": {"r²SCAN+rVV10": [3.194, 5.184], "r²SCAN": [3.201, 5.194], "PBEsol": [3.178, 5.183], "LDA": [3.144, 5.128], "HSE06": [3.203, 5.185]}, "no_value": {"PBEsol": "Its gap is under 0.3 eV, so no response was calculated.", "LDA": "A search found an electronic state 1.08 eV a cell below the one in which it was relaxed, so no response was calculated."}, "what_explains_them_in_r²SCAN+rVV10": {"c_over_a": 1.623, "mean_u": 0.3775, "least_and_most_buckling_of_a_column_A": [0.61, 0.64], "volume_per_cation_site_A3": 22.89, "density_g_per_cm3": 5.822, "by_element": {"Ga": {"coordination": 4.0, "bond_A": 1.945, "bader_charge_e": 1.67, "born_charge_11_33_e": [2.73, 2.86], "shift_against_N_pm_per_MV_per_cm": 0.25, "shift_against_N_pm_per_percent_of_strain": 0.87}, "Fe": {"coordination": 4.0, "bond_A": 1.971, "bader_charge_e": 1.55, "born_charge_11_33_e": [2.45, 2.72], "shift_against_N_pm_per_MV_per_cm": 0.25, "shift_against_N_pm_per_percent_of_strain": 1.24}, "N": {"coordination": 4.0, "bond_A": 1.951, "bader_charge_e": -1.64, "born_charge_11_33_e": [-2.66, -2.82]}}, "moment_muB": 60.0, "effective_polar_frequency_11_33_per_cm": [539, 511], "ions'_part_of_the_permittivity_33": {"linear": 5.7, "between fields of ±1 MV/cm": 5.71}, "with_the_ions_clamped": {"e33_C_per_m2": -1.06, "C33_GPa": 431}, "ions'_part_of_e33_C_per_m2": {"linear": 1.86, "between strains of ±0.5%": 1.86}}}}, "changes": {"from": "GaN, stress-free", "the wurtzite phase's static permittivity along c": {"r²SCAN+rVV10": 1.8, "r²SCAN": 1.81, "HSE06": 1.33, "methods_agree_on_the_sign": "yes"}, "the wurtzite phase's e33, in C/m²": {"r²SCAN+rVV10": 0.02, "r²SCAN": 0.02, "HSE06": 0.01, "methods_agree_on_the_sign": "too close to tell"}, "the wurtzite phase's d33 with its plane clamped, in pm/V": {"r²SCAN+rVV10": 0.31, "r²SCAN": 0.3, "HSE06": 0.29, "methods_agree_on_the_sign": "yes"}, "the wurtzite phase's thickness coupling kt², in %": {"r²SCAN+rVV10": 0.0, "r²SCAN": 0.0, "HSE06": 0.1, "methods_agree_on_the_sign": "too close to tell"}, "the wurtzite phase's C33, in GPa": {"r²SCAN+rVV10": -49, "r²SCAN": -48, "HSE06": -45, "methods_agree_on_the_sign": "yes"}}, "r²SCAN+rVV10_structure_of_the_wurtzite_phase": {"cell_A": [[9.581, 0.0, 0.0], [0.0, 11.063, 0.0], [0.0, 0.0, 10.367]], "fractional_positions": {"Ga": "0.9990 0.0011 0.0007; 0.1651 0.2505 0.0007; 0.9997 0.1664 0.2507; 0.1654 0.4160 0.2500; 0.9992 0.0004 0.5007; 0.1653 0.2502 0.5000; 0.9992 0.1665 0.7508; 0.1653 0.4164 0.7508; 0.9996 0.5000 0.0002; 0.9999 0.6669 0.2512; 0.1656 0.9170 0.2502; 0.9999 0.5003 0.5011; 0.1659 0.7506 0.4999; 0.9990 0.6662 0.7502; 0.1650 0.9172 0.7502; 0.3324 0.1673 0.2494; 0.5005 0.4157 0.2494; 0.5011 0.2494 0.4991; 0.3328 0.4991 0.9996; 0.5011 0.7491 0.9999; 0.5000 0.9172 0.2501; 0.5006 0.7506 0.5000; 0.5007 0.9165 0.7497; 0.8337 0.2507 0.0004; 0.6673 0.1666 0.2505; 0.6674 0.9999 0.5002; 0.8336 0.2499 0.5005; 0.6683 0.1659 0.7495; 0.8336 0.4163 0.7504; 0.6674 0.5006 0.9997; 0.8338 0.7503 0.0006; 0.8340 0.9168 0.2508; 0.6675 0.5001 0.5004; 0.8338 0.7503 0.5009; 0.6676 0.6670 0.7505; 0.8336 0.9165 0.7505", "Fe": "0.1658 0.7494 0.9990; 0.3334 0.9990 0.0003; 0.5009 0.2499 0.9995; 0.3331 0.0003 0.4987; 0.3323 0.1672 0.7477; 0.5010 0.4167 0.7488; 0.3337 0.6654 0.2482; 0.3334 0.4991 0.4969; 0.3330 0.6682 0.7484; 0.6672 0.9997 0.0011; 0.8342 0.4165 0.2508; 0.6677 0.6669 0.2510", "N": "0.9997 0.0006 0.1889; 0.1654 0.2498 0.1891; 0.9994 0.1663 0.4388; 0.1641 0.4160 0.4378; 0.9990 0.0008 0.6887; 0.1637 0.2505 0.6879; 0.9992 0.1674 0.9389; 0.1654 0.4168 0.9393; 0.0012 0.5012 0.1883; 0.1642 0.7513 0.1902; 0.9996 0.6663 0.4395; 0.1641 0.9168 0.4386; 0.9993 0.5001 0.6892; 0.1637 0.7511 0.6885; 0.9979 0.6652 0.9381; 0.1629 0.9179 0.9375; 0.3327 0.0004 0.1901; 0.5003 0.2488 0.1898; 0.3328 0.1689 0.4384; 0.5027 0.4159 0.4380; 0.3330 0.9971 0.6897; 0.5032 0.2482 0.6867; 0.3296 0.1689 0.9394; 0.5007 0.4192 0.9395; 0.3329 0.4971 0.1888; 0.5006 0.7528 0.1873; 0.3334 0.6695 0.4397; 0.5021 0.9165 0.4384; 0.3293 0.4980 0.6885; 0.5024 0.7504 0.6881; 0.3353 0.6652 0.9400; 0.5005 0.9139 0.9370; 0.6672 0.0001 0.1903; 0.8335 0.2485 0.1885; 0.6678 0.1662 0.4389; 0.8338 0.4164 0.4402; 0.6675 0.9995 0.6885; 0.8338 0.2502 0.6886; 0.6698 0.1676 0.9369; 0.8335 0.4168 0.9388; 0.6648 0.4989 0.1873; 0.8350 0.7511 0.1887; 0.6674 0.6666 0.4402; 0.8337 0.9164 0.4391; 0.6690 0.5011 0.6886; 0.8336 0.7505 0.6890; 0.6682 0.6669 0.9386; 0.8348 0.9159 0.9385"}}, "notes_on_the_results": {"doubts": ["In r²SCAN+rVV10 and r²SCAN the wurtzite phase's gap is under 0.6 eV, where a functional's error in the gap can weigh heavily on the responses.", "The wurtzite phase's atoms moved further after its cell was relaxed, which leaves a stress of 0.7 GPa in PBEsol.", "In the wurtzite phase our DFT code warned of changed_order and changed_spin."]}, "run_times": ["one phase's search with PET-MAD, and its r²SCAN+rVV10 relaxations in our DFT code, 2 runs (96 atoms): 265 to 378 s each on 8 vCPUs (Intel Xeon).", "r²SCAN+rVV10 relaxations and responses to fields and strains, for 1 phase, in our DFT code (96 atoms): 233 s on one H100.", "the phases relaxed again in r²SCAN, in our DFT code, with steps from PET-MAD (96 atoms): 116 s on 8 vCPUs (AMD EPYC).", "r²SCAN relaxations and responses to fields and strains, for 1 phase, in our DFT code (96 atoms): 176 s on one H100.", "the phases relaxed again in PBEsol, in our DFT code, with steps from PET-MAD (96 atoms): 1,821 s on 8 vCPUs (Intel Xeon).", "PBEsol relaxations and responses to fields and strains, for 1 phase, in our DFT code (96 atoms): 35 s on one H100.", "the phases relaxed again in LDA, in our DFT code, with steps from PET-MAD (96 atoms): 732 s on 8 vCPUs (AMD EPYC).", "LDA relaxations and responses to fields and strains, for 1 phase, in our DFT code (96 atoms): 21 s on one H100.", "HSE06 relaxations and responses to fields and strains, for 1 phase, in our DFT code (96 atoms): 440 s on one H100."]}